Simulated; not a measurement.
{"formula": "ZnSnP2", "space_group": "I-42d", "property": "surface energy and band edges", "of": {"face": "(1 0 1)", "terminations": ["half a plane of Zn, with P at 0.63 Å beneath it as cut", "half a plane of Zn, with P at 0.52 Å beneath it as cut"]}, "method": {"name": "r²SCAN on a slab, with HSE06 for the band edges that are marked so", "program": "dft", "known_error": "We haven't tested such a face's values against measurement."}, "notes": ["The surface stress is rough: in our test on one face of a metal, it went from 0.8 to 1.9 N/m with the mesh and the thickness.", "The cut leaves half of one plane on each side, and a face that ends in a whole plane can have very different values.", "The cut breaks 8.4 Zn–P (2.38 Å) and 2.8 Sn–P (2.52 Å) bonds per nm², for the two new faces together.", "The slab's two sides differ, so its energy and stress are their means, and any pair of numbers is in the order of the terminations.", "The slab is bare and stoichiometric. A learned potential (PET-OMat) chose its cut and starting positions, from which r²SCAN relaxed it, with its middle held. A reconstruction may have been missed.", "The values leave out spin–orbit coupling.", "The remaining notes are on the crystal's structure and ground state.", "The gap in r²SCAN is typically 20 to 30% too narrow, by our tests."], "caution": "Some of these results are doubtful; see the notes after them.", "values": {"mean_surface_energy_J_per_m2": 0.94, "ionisation_energy_eV": null, "electron_affinity_eV": null, "mean_tensile_surface_stress_averaged_over_directions_N_per_m": 0.9, "outer_atoms_move_out_from_slab_middle_A": [{"Zn": -0.85}, {"Zn": -0.92}]}, "structure": {"cell": {"a": 5.651, "c": 11.324}, "sites": [["Zn", "4a", 0, 0, 0], ["Sn", "4b", 0, 0, 0.5], ["P", "8d", 0.2283, 0.25, 0.125]], "relaxed_in": "r²SCAN", "starting_structure": "a calculated one from the Materials Project", "slab": {"atoms": 64, "thickness_A": 20.2, "surface_cell": {"a": 6.93, "b": 10.58, "gamma": 102.7}}}, "ground_state": {"method": "r²SCAN", "program": "dft", "energy_above_hull_meV_per_atom": 0, "magnetic_order": "none"}, "notes_on_the_results": {"notes": ["Once relaxed, the slab seems to have an electric field inside, which tilts its levels from one face to the other. So its levels are unreliable, and aren't given as values.", "Relaxing forms new P–P bonds of 2.12 Å.", "It moves P atoms by up to 1.5 Å, so the values are of a face that has rearranged, and may no longer end as it was cut.", "The slab has no gap, because its faces have states of their own or charge passes between them. Moments or a larger reconstruction could open a gap and lower the energy.", "Another cut of this face gives 0.9 J/m², as the mean of its two sides.", "Another cut of this face, which the learned potential puts about as low or lower, wasn't calculated to the end or failed a check."]}, "run_times": {"this_property": ["The learned potential PET-OMat, screening and relaxations of candidate slabs, 4 runs (at most 128 atoms): from 37 s (1 face) to 5.4 min (13 faces) on 16 vCPUs (AMD EPYC), summing to 8.3 min.", "r²SCAN relaxation in a fixed cell, 9 runs (cell with vacuum): from 29 s (24 atoms, 9 k-points, 4 steps) to 27 min (64 atoms, 24 k-points, 8 steps) on 16 vCPUs, summing to 70 min.", "r²SCAN single point, 5 runs: from 16 s (8 atoms, 63 k-points) to 78 s (16 atoms, 90 k-points) on 4 vCPUs (Intel Xeon), summing to 4.3 min.", "r²SCAN single point, 18 runs: from 21 s (48 atoms, 6 k-points, cell with vacuum) to 17 min (64 atoms, 48 k-points, cell with vacuum) on 16 vCPUs, summing to 56 min.", "r²SCAN single point with band energies, 3 runs (cell with vacuum): from 73 s (40 atoms, 9 k-points, bands at 20 k-points) to 5.7 min (64 atoms, 15 k-points, bands at 17 k-points) on 16 vCPUs (AMD EPYC), summing to 11 min.", "r²SCAN single point with band energies (8 atoms, 75 k-points, bands at 1 k-point): 11 s on 4 vCPUs (Intel Xeon).", "HSE06 single point with band energies (8 atoms, 75 k-points, bands at 2 k-points): 34 s on 16 vCPUs (AMD EPYC).", "HSE06 single point, 4 runs (cell with vacuum): from 4.5 min (24 atoms, 4 k-points) to 31 min (48 atoms, 6 k-points) on 16 vCPUs, summing to 77 min.", "Together these used 60 vCPU-hours.", "These runs were for 5 cuts of its faces together."]}}